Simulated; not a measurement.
{"molecule": "NbO(OH)", "what": "How hydroxooxoniobium ionises, takes up an electron and breaks into ions, in the gas", "formula": "HNbO2", "ligands": {"OH": "hydroxo"}, "about": "Each species is calculated as one molecule in vacuum, in its lowest form found. Molecules are chosen to fill series, and some have never been made.", "series": ["The ions of MO(OH), in the gas", "The ions of Nb(O)X, in the gas", "The ions of NbOₙ(OH), in the gas", "The ions of NbO(OH)ₙ, in the gas", "Ions by the loss of O from MO(OH), in the gas", "Ions by the loss of O from Nb(O)X, in the gas", "Ions by the loss of O from NbO(OH)ₙ, in the gas", "Ions by the loss of OH from MO(OH), in the gas", "Ions by the loss of X from Nb(O)X, in the gas", "Ions by the loss of OH from NbOₙ(OH), in the gas", "Ions by the loss of OH from NbO(OH)ₙ, in the gas"], "method": {"program": "PySCF 2.15.1, with density fitting. Our own code converges most of its orbitals, by direct minimisation, moves the atoms, and does some of its sums in a faster order.", "structures": "Relaxed in ωB97X-D3(BJ) and def2-TZVP (def2-SVP on C and H past 12 atoms), with core potentials beyond Kr, and with diffuse s and p functions for an anion. Differences of its forces gave the harmonic vibrations. Hirshfeld's charges and spins rest on spherical, spin-restricted Hartree–Fock atoms in their ground configurations, with fractional fillings.", "search": "A neutral's shapes, conformers and spins were searched with the learned potential OrbMol-v2, and then with DFT. Each ion was relaxed in its likely spins, first in def2-SVP, from the neutral's structure, from forms that the potential proposed and, with up to 8 atoms, from stretched and bent ones. It's the lowest form that any start reached, even if its bonds changed. Other isomers weren't searched for, and may lie lower.", "energies": "Differences of single points on those structures, with all electrons and scalar relativity (X2C), in x2c-TZVPPall with diffuse s, p and d functions (on H, x2c-TZVPall with a diffuse s). Each electronic state is the lowest found in ωB97X-D3(BJ), and the other methods start from it. Open shells are unrestricted, and so is a singlet where that was found to lower it. The main method is ωB97M-V, whose VV10 term is added after convergence, and B2GP-PLYP is a double hybrid. Each species has the spin that is lowest in ωB97M-V, unless all three other functionals put another lower. PBE0, and r²SCAN more so, tend to spread a hole or an extra electron too widely, which makes such ions too stable. An anion counts only if it holds its electron, in ωB97M-V and at its own structure, since the energy of one that doesn't depends on the basis.", "CCSD(T)": "On BHandHLYP's determinant of the same state, in x2c-QZVPPall with diffuse s to f functions (on H, x2c-TZVPPall with diffuse s and p). The empty orbitals are cut to the natural ones with fillings over about 10⁻⁴, and MP2 adds the rest. The valence is correlated, with the outer core of groups 1 to 12 and the filled d shell of groups 13 and 14. It isn't extrapolated to a complete basis.", "shared_terms": "Every method's value includes the same spin–orbit shift, from two-component X2C with Boettger's screening, in a split-valence basis, with 30% exact and 70% non-collinear Slater exchange, whose spin part is scaled where a transition metal's spin would otherwise change. In tests that scaling itself lowered a state by up to 0.14 eV (2% of an ionisation energy), and which states had it isn't recorded. The shift can also miss much of a degenerate level's lowering, which matters most in small radicals of heavy metals. Adiabatic values and thresholds are for 0 K, with the same unscaled zero-point energies. Vertical ones have none. An affinity is positive where the anion lies below the neutral.", "neutrals_whose_search_was_refined_in_PBE0-D3(BJ)_in_dft": ["OH"]}, "checks_against_measurements": ["On 24 measured vertical ionisation energies of transition metals' compounds (d⁰ and d¹⁰ halides and oxides, metallocenes and two carbonyls), ωB97M-V is off by a mean of 0.22 eV (2.3%), which passes the limit of 5% that was set beforehand, as do its trends. It had no case like this one, so this counts as unchecked.", "On 23 measured adiabatic ionisation energies of transition metals' compounds (small oxides, carbonyls, Cp compounds and three monofluorides), ωB97M-V is off by a mean of 0.22 eV (2.9%), which passes the limit of 5% that was set beforehand, as do its trends. It had no case like this one, so this counts as unchecked.", "On 36 measured adiabatic electron affinities of transition metals' compounds (mostly oxides and carbonyls, with only two halides), ωB97M-V is off by a mean of 0.20 eV (9.8%), which passes the limit of 12% that was set beforehand, as do its trends. It had no case like this one, so this counts as unchecked.", "On 14 measured vertical detachment energies (two thirds of them of metal halides' closed-shell anions), ωB97M-V is off by a mean of 0.13 eV (2.7%), but that is too few to judge. It gave no value for 1 more. Its mean signed error is -2.0%, and its largest is 0.22 eV. Its differences between related molecules are 17% off, and 5 of the 5 that are clearly not zero have the right sign. The other methods' mean errors are PBE0-D3(BJ) 11.1% on 14, r²SCAN-D4 15.0% on 14, B2GP-PLYP-D3(BJ) 5.4% on 14, CCSD(T) 1.2% on 14.", "On 16 measured thresholds of dissociative ionisation (of halomethanes, three hydrides and three carbonyls), ωB97M-V is off by a mean of 0.25 eV (2.1%), which passes the limit of 3% that was set beforehand, as do its trends. It had no case like this one, so this counts as unchecked.", "Vertical affinities and the other thresholds have no check of their own."], "check_of_the_search": "120 of these molecules, of up to 25 atoms, were drawn at random and calculated again from other starts, with twice the search. Of 63 main-group ones, 59 kept their ionisation energies and adiabatic affinity within 0.05 eV (about 0.5% of an ionisation energy), and in 1 a value changed by over 0.2 eV or only one search found the ion. Of 57 with a transition metal, 54 kept their ionisation energies and adiabatic affinity within 0.05 eV (about 0.5% of an ionisation energy), and in none a value changed by over 0.2 eV or only one search found the ion.", "check_in_a_second_code": "Psi4 1.11 repeated ωB97M-V's single points for 56 small molecules drawn at random, from its own first guess and with no search for the electronic state. Of 99 adiabatic ionisation energies and affinities, 88 agree within 0.02 eV (about 0.2% of an ionisation energy, or 1% of an affinity), and 9 differ by over 0.1 eV. In 8 of those Psi4's total energies are the higher, as they would be if it stopped in a higher state. The median difference is 0.3 meV. ", "doubts": ["Some of these results are doubtful; see the notes after them."], "ionisation": {"vertical_ionisation_energy": {"eV": {"ωB97M-V": 7.43, "PBE0-D3(BJ)": 7.52, "r²SCAN-D4": 7.47, "B2GP-PLYP-D3(BJ)": 7.32, "CCSD(T)": 7.37}, "agreement": "They agree on its sign, and span 0.20 eV (3% of ωB97M-V's).", "of_which_eV": {"spin–orbit": 0.0}}, "adiabatic_ionisation_energy": {"eV": {"ωB97M-V": 7.29, "PBE0-D3(BJ)": 7.35, "r²SCAN-D4": 7.32, "B2GP-PLYP-D3(BJ)": 7.21, "CCSD(T)": 7.26}, "agreement": "They agree on its sign, and span 0.14 eV (2% of ωB97M-V's).", "of_which_eV": {"zero-point": 0.02, "spin–orbit": 0.01}}, "the_ion's_relaxation_from_the_neutral's_structure_in_ωB97M-V_eV": -0.16, "the_orbital_that_is_emptied_in_ωB97M-V": {"percent_on": {"Nb 4d": 80, "O 2p": 11, "beyond the free atoms' filled and partly filled shells": 8}, "rms_radius_Å": 1.4, "without_that_electron_it_is_a": "doublet"}}, "attachment": {"vertical_electron_affinity": {"eV": {"ωB97M-V": 0.94, "PBE0-D3(BJ)": 0.85, "r²SCAN-D4": 0.8, "B2GP-PLYP-D3(BJ)": 0.83, "CCSD(T)": 1.03}, "agreement": "They agree on its sign, and span 0.23 eV (24% of ωB97M-V's).", "of_which_eV": {"spin–orbit": 0.02}}, "adiabatic_electron_affinity": {"eV": {"ωB97M-V": 1.07, "PBE0-D3(BJ)": 1.1, "r²SCAN-D4": 1.06, "B2GP-PLYP-D3(BJ)": 0.99, "CCSD(T)": 1.13}, "agreement": "They agree on its sign, and span 0.14 eV (13% of ωB97M-V's).", "of_which_eV": {"zero-point": 0.02, "spin–orbit": -0.01}}, "anion's_vertical_detachment_energy": {"eV": {"ωB97M-V": 1.24, "PBE0-D3(BJ)": 1.31, "r²SCAN-D4": 1.24, "B2GP-PLYP-D3(BJ)": 1.15, "CCSD(T)": 1.29}, "agreement": "They agree on its sign, and span 0.16 eV (13% of ωB97M-V's).", "of_which_eV": {"spin–orbit": -0.01}}, "the_ion's_relaxation_from_the_neutral's_structure_in_ωB97M-V_eV": -0.13, "the_extra_electron's_orbital_in_the_relaxed_anion_in_ωB97M-V": {"percent_on": {"Nb 4d": 48, "Nb 5s": 30, "O 2p": 6, "beyond the free atoms' filled and partly filled shells": 15}, "rms_radius_Å": 1.9, "without_that_electron_it_is_a": "triplet"}}, "breaking": {"a_threshold_is": "The least energy that an electron has to bring, for two parts at rest in their lowest forms. An ion can appear later than that, since no barrier or rate of breaking is calculated, and attachment happens only at the molecule's resonances, which aren't calculated either. A negative threshold means that the step gives out energy. To break a bond into neutrals or an ion pair, an electron usually has to excite the molecule first, which can take several eV more than the energy given. Only the breaks that are listed were calculated, and another, such as one within a ligand or the loss of H2 or HX, may need less.", "breaks": [{"parts": [{"species": "Nb(OH)", "name": "hydroxoniobium", "spins": {"Nb(OH)": "quintet", "Nb(OH)⁺": "quartet", "Nb(OH)⁻": "quartet"}, "in_ωB97M-V_eV": {"adiabatic ionisation energy": 6.47, "adiabatic electron affinity": 0.74}}, {"species": "O", "name": "oxygen atom", "spins": {"O": "triplet", "O⁺": "quartet", "O⁻": "doublet"}, "in_ωB97M-V_eV": {"adiabatic ionisation energy": 13.79, "adiabatic electron affinity": 1.47}}], "thresholds": [{"bond dissociation energy at 0 K": "NbO(OH) → Nb(OH) + O", "eV": {"ωB97M-V": 7.38, "PBE0-D3(BJ)": 7.24, "r²SCAN-D4": 7.52, "B2GP-PLYP-D3(BJ)": 7.71, "CCSD(T)": 7.63}, "agreement": "They agree on its sign, and span 0.47 eV (6% of ωB97M-V's).", "of_which_eV": {"zero-point": -0.1, "spin–orbit": 0.01}}, {"dissociative ionisation": "e⁻ + NbO(OH) → Nb(OH)⁺ + O + 2 e⁻", "eV": {"ωB97M-V": 13.85, "PBE0-D3(BJ)": 13.85, "r²SCAN-D4": 14.17, "B2GP-PLYP-D3(BJ)": 14.14, "CCSD(T)": 14.11}, "agreement": "They agree on its sign, and span 0.32 eV (2% of ωB97M-V's).", "of_which_eV": {"zero-point": -0.08, "spin–orbit": 0.01}, "dissociation_energy_of_NbO(OH)⁺_into_these_in_ωB97M-V_eV": 6.55}, {"dissociative ionisation": "e⁻ + NbO(OH) → Nb(OH) + O⁺ + 2 e⁻", "eV": {"ωB97M-V": 21.16, "PBE0-D3(BJ)": 21.07, "r²SCAN-D4": 21.21, "B2GP-PLYP-D3(BJ)": 21.35, "CCSD(T)": 21.13}, "agreement": "They agree on its sign, and span 0.28 eV (1% of ωB97M-V's).", "of_which_eV": {"zero-point": -0.1, "spin–orbit": 0.01}, "dissociation_energy_of_NbO(OH)⁺_into_these_in_ωB97M-V_eV": 13.87}, {"dissociative attachment": "e⁻ + NbO(OH) → Nb(OH)⁻ + O", "eV": {"ωB97M-V": 6.64, "PBE0-D3(BJ)": 6.7, "r²SCAN-D4": 7.0, "B2GP-PLYP-D3(BJ)": 7.03, "CCSD(T)": 6.76}, "agreement": "They agree on its sign, and span 0.39 eV (6% of ωB97M-V's).", "of_which_eV": {"zero-point": -0.11, "spin–orbit": 0.01}, "dissociation_energy_of_NbO(OH)⁻_into_these_in_ωB97M-V_eV": 7.7}, {"dissociative attachment": "e⁻ + NbO(OH) → Nb(OH) + O⁻", "eV": {"ωB97M-V": 5.91, "PBE0-D3(BJ)": 5.87, "r²SCAN-D4": 6.03, "B2GP-PLYP-D3(BJ)": 6.33, "CCSD(T)": 6.24}, "agreement": "They agree on its sign, and span 0.46 eV (8% of ωB97M-V's).", "of_which_eV": {"zero-point": -0.1, "spin–orbit": 0.01}, "dissociation_energy_of_NbO(OH)⁻_into_these_in_ωB97M-V_eV": 6.97}, {"ion pair": "e⁻ + NbO(OH) → Nb(OH)⁺ + O⁻ + e⁻", "eV": {"ωB97M-V": 12.38, "PBE0-D3(BJ)": 12.48, "r²SCAN-D4": 12.68, "B2GP-PLYP-D3(BJ)": 12.76, "CCSD(T)": 12.72}, "agreement": "They agree on its sign, and span 0.38 eV (3% of ωB97M-V's).", "of_which_eV": {"zero-point": -0.08, "spin–orbit": 0.01}}]}, {"parts": [{"species": "NbO", "name": "niobium monoxide", "spins": {"NbO": "quartet", "NbO⁺": "triplet", "NbO⁻": "triplet"}, "in_ωB97M-V_eV": {"adiabatic ionisation energy": 6.98, "adiabatic electron affinity": 1.16}}, {"species": "OH", "name": "hydroxyl radical", "spins": {"OH": "doublet", "OH⁺": "triplet", "OH⁻": "singlet"}, "in_ωB97M-V_eV": {"adiabatic ionisation energy": 12.98, "adiabatic electron affinity": 1.7}}], "thresholds": [{"bond dissociation energy at 0 K": "NbO(OH) → NbO + OH", "eV": {"ωB97M-V": 4.7, "PBE0-D3(BJ)": 4.5, "r²SCAN-D4": 4.64, "B2GP-PLYP-D3(BJ)": 4.68, "CCSD(T)": 4.67}, "agreement": "They agree on its sign, and span 0.20 eV (4% of ωB97M-V's).", "of_which_eV": {"zero-point": -0.12, "spin–orbit": 0.01}}, {"dissociative ionisation": "e⁻ + NbO(OH) → NbO⁺ + OH + 2 e⁻", "eV": {"ωB97M-V": 11.68, "PBE0-D3(BJ)": 11.76, "r²SCAN-D4": 12.11, "B2GP-PLYP-D3(BJ)": 11.79, "CCSD(T)": 11.85}, "agreement": "They agree on its sign, and span 0.43 eV (4% of ωB97M-V's).", "of_which_eV": {"zero-point": -0.11, "spin–orbit": 0.01}, "dissociation_energy_of_NbO(OH)⁺_into_these_in_ωB97M-V_eV": 4.39}, {"dissociative ionisation": "e⁻ + NbO(OH) → NbO + OH⁺ + 2 e⁻", "eV": {"ωB97M-V": 17.68, "PBE0-D3(BJ)": 17.45, "r²SCAN-D4": 17.63, "B2GP-PLYP-D3(BJ)": 17.61, "CCSD(T)": 17.59}, "agreement": "They agree on its sign, and span 0.23 eV (1% of ωB97M-V's).", "of_which_eV": {"zero-point": -0.16, "spin–orbit": 0.01}, "dissociation_energy_of_NbO(OH)⁺_into_these_in_ωB97M-V_eV": 10.39}, {"dissociative attachment": "e⁻ + NbO(OH) → NbO⁻ + OH", "eV": {"ωB97M-V": 3.55, "PBE0-D3(BJ)": 3.57, "r²SCAN-D4": 3.77, "B2GP-PLYP-D3(BJ)": 3.66, "CCSD(T)": 3.41}, "agreement": "They agree on its sign, and span 0.36 eV (10% of ωB97M-V's).", "of_which_eV": {"zero-point": -0.12, "spin–orbit": 0.01}, "dissociation_energy_of_NbO(OH)⁻_into_these_in_ωB97M-V_eV": 4.61}, {"dissociative attachment": "e⁻ + NbO(OH) → NbO + OH⁻", "eV": {"ωB97M-V": 3.0, "PBE0-D3(BJ)": 2.92, "r²SCAN-D4": 3.02, "B2GP-PLYP-D3(BJ)": 2.95, "CCSD(T)": 2.89}, "agreement": "They agree on its sign, and span 0.13 eV (4% of ωB97M-V's).", "of_which_eV": {"zero-point": -0.12, "spin–orbit": 0.01}, "dissociation_energy_of_NbO(OH)⁻_into_these_in_ωB97M-V_eV": 4.06}, {"ion pair": "e⁻ + NbO(OH) → NbO⁺ + OH⁻ + e⁻", "eV": {"ωB97M-V": 9.97, "PBE0-D3(BJ)": 10.18, "r²SCAN-D4": 10.49, "B2GP-PLYP-D3(BJ)": 10.06, "CCSD(T)": 10.07}, "agreement": "They agree on its sign, and span 0.52 eV (5% of ωB97M-V's).", "of_which_eV": {"zero-point": -0.11, "spin–orbit": 0.01}}]}], "notes": ["In ωB97M-V the lowest dissociative ionisation here is e⁻ + NbO(OH) → NbO⁺ + OH + 2 e⁻, at 11.68 eV. It's the lowest in the other methods too.", "In ωB97M-V the lowest dissociative attachment here is e⁻ + NbO(OH) → NbO + OH⁻, at 3.00 eV. It's the lowest in the other methods too."]}, "structures": [{"species": "NbO(OH)", "spin": "triplet", "⟨S²⟩_in_ωB97M-V": 2.01, "spins_relaxed": ["singlet", "triplet"], "electronic_energies_of_other_low_spins_over_this_one_eV": {"singlet": {"ωB97M-V": 0.21, "PBE0-D3(BJ)": 0.24, "r²SCAN-D4": 0.18, "B2GP-PLYP-D3(BJ)": 0.2, "note": "This is a mixture of spins (⟨S²⟩ is 0.95 in ωB97M-V), so the pure singlet's gap may differ much. It's probably about twice as large."}}, "starts_relaxed": {"by the learned potential": 50, "by DFT": 10}, "in_ωB97X-D3(BJ)": {"parts": [{"part": "Nb", "count": 1, "Hirshfeld_charge_e": 0.66, "Hirshfeld_spin": 1.95}, {"part": "O", "count": 1, "distances_Å": {"Nb–O": 1.691}, "Hirshfeld_charge_e": -0.43, "Hirshfeld_spin": 0.0}, {"part": "OH", "count": 1, "distances_Å": {"Nb–O": 1.913}, "Hirshfeld_charge_e": -0.22, "Hirshfeld_spin": 0.05}], "angles_degrees": {"O–Nb–O": [120]}, "zero_point_energy_eV": 0.416, "harmonic_wavenumbers_cm⁻¹": "190 333 497 695 1034 3961", "atoms_Å": "Nb 0.000 0.000 0.000; O -1.578 -0.314 -0.521; O 1.222 -1.450 0.258; H 1.208 -2.402 0.171"}}, {"species": "NbO(OH)⁺", "spin": "doublet", "⟨S²⟩_in_ωB97M-V": 0.75, "starts_relaxed": {"by the learned potential": 24, "by DFT": 6}, "in_ωB97X-D3(BJ)": {"parts": [{"part": "Nb", "count": 1, "Hirshfeld_charge_e": 1.32, "Hirshfeld_spin": 0.97}, {"part": "O", "count": 1, "distances_Å": {"Nb–O": 1.651}, "Hirshfeld_charge_e": -0.27, "Hirshfeld_spin": 0.0}, {"part": "OH", "count": 1, "distances_Å": {"Nb–O": 1.832}, "Hirshfeld_charge_e": -0.04, "Hirshfeld_spin": 0.03}], "angles_degrees": {"O–Nb–O": [110]}, "zero_point_energy_eV": 0.433, "harmonic_wavenumbers_cm⁻¹": "216 437 558 813 1120 3844", "atoms_Å": "Nb 0.000 0.000 0.000; O -1.608 -0.221 -0.306; O 0.791 -1.590 0.449; H 0.691 -2.539 0.597"}}, {"species": "NbO(OH)⁻", "spin": "quartet", "⟨S²⟩_in_ωB97M-V": 3.76, "spins_relaxed": ["doublet", "quartet"], "electronic_energies_of_other_low_spins_over_this_one_eV": {"doublet": {"ωB97M-V": 0.08, "PBE0-D3(BJ)": 0.21, "r²SCAN-D4": 0.19, "B2GP-PLYP-D3(BJ)": 0.1, "note": "This is a mixture of spins (⟨S²⟩ is 1.11 in ωB97M-V), so the pure doublet's gap may differ much."}}, "starts_relaxed": {"by the learned potential": 40, "by DFT": 12}, "in_ωB97X-D3(BJ)": {"parts": [{"part": "Nb", "count": 1, "Hirshfeld_charge_e": -0.05, "Hirshfeld_spin": 2.95}, {"part": "O", "count": 1, "distances_Å": {"Nb–O": 1.739}, "Hirshfeld_charge_e": -0.58, "Hirshfeld_spin": 0.0}, {"part": "OH", "count": 1, "distances_Å": {"Nb–O": 2.017}, "Hirshfeld_charge_e": -0.37, "Hirshfeld_spin": 0.05}], "angles_degrees": {"O–Nb–O": [133]}, "zero_point_energy_eV": 0.391, "harmonic_wavenumbers_cm⁻¹": "158 287 431 558 921 3957", "atoms_Å": "Nb 0.000 0.000 0.000; O -1.705 -0.235 -0.252; O 1.503 -1.266 0.454; H 1.496 -2.210 0.603"}}], "notes_on_the_results": {"doubts": ["CCSD(T) is unsure, since its triples move it by 0.68 eV for e⁻ + NbO(OH) → Nb(OH) + O⁺ + 2 e⁻ (and over 0.6 eV for 1 more threshold).", "The doublet of NbO(OH)⁻ lies too close to its quartet to be sure of its spin.", "In the reference determinant of B2GP-PLYP-D3(BJ), NbO⁻ is a mixture of spins (⟨S²⟩ is 2.24, against 2.00 for a pure triplet), which makes B2GP-PLYP-D3(BJ) less sure.", "In ωB97M-V, NbO(OH)⁻ at the neutral's structure is a mixture of spins (⟨S²⟩ is 1.00, against 0.75 for a pure doublet), and no energy is corrected for that."]}, "run_times": ["search over shapes, conformers and spins, with the learned potential OrbMol-v2, 3 runs (2 to 4 atoms): 10 to 25 s each on 4 vCPUs (AMD EPYC).", "ωB97X-D3(BJ) relaxations of a neutral species, with its vibrations, and its single points in four functionals and with spin–orbit coupling, and its ions at that structure, its Hartree–Fock orbitals and its dipole in small fields, in PySCF, 5 runs (1 to 4 atoms): 21 to 608 s each on 4 vCPUs (AMD EPYC).", "CCSD(T) in a quadruple-zeta basis, in PySCF, 3 runs (4 atoms): 102 to 647 s each on 8 vCPUs (AMD EPYC, Intel Xeon).", "search over the ions' shapes, conformers and spins, with the learned potential OrbMol-v2, 2 runs (3 to 4 atoms): 18 to 22 s each on 4 vCPUs (AMD EPYC).", "ωB97X-D3(BJ) relaxations of a cation, with its vibrations, and its single points in four functionals and with spin–orbit coupling, in PySCF, 5 runs (1 to 4 atoms): 7 to 237 s each on 4 vCPUs (AMD EPYC).", "ωB97X-D3(BJ) relaxations of an anion, with its vibrations, and its single points in four functionals and with spin–orbit coupling, in PySCF, 5 runs (1 to 4 atoms): 10 to 503 s each on 4 vCPUs (AMD EPYC).", "CCSD(T) in a quadruple-zeta basis, in PySCF, 12 runs (1 to 3 atoms): 5 to 214 s each on 4 vCPUs (AMD EPYC)."]}